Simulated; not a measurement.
{"formula": "C14H10Cl2Cu2N4", "space_group": "P2_1/c", "property": "relaxed structure and formation energy", "method": {"name": "r²SCAN+rVV10", "program": "dft", "known_error": "On molecular and organic crystals with hydrogen in our tests, none with a Hubbard U, it put 14 formation energies 0.1 eV per atom below their measured enthalpies, and made volumes 5% too small, on average. Its competing phases and elements may have used any of our builds. Put on one zero, their energies agreed within 0.13 meV per atom in nine of ten, but about one magnetic run in fifty ended in another state."}, "notes": ["The hull is built from a list of measured and predicted phases of these elements, in the same method. Most of those were relaxed by a learned potential and then loosely by DFT, which in a few left the potential's cell as it was.", "In our tests the cohesive energies of 22 transition metals missed by 0.4 eV per atom on average, and a compound carries its elements' errors in proportion.", "The formation energy leaves out zero-point energy, which matters with so much hydrogen.", "An organic compound can lie far above the hull and still keep, since its bonds change only over high barriers.", "The groups are judged by their atoms' distances, and leave out bonds to metals.", "A label such as C1 counts that element's sites, in the structure's order.", "The formation energy is relative to fcc Cu, graphite, N₂ molecules, H₂ molecules and Cl₂ molecules.", "Our list of phases has no other structure of this formula, so none was compared.", "r²SCAN binds monovalent Cu in halides too weakly against divalent Cu and the metal, by 0.3 to 0.5 eV for each Cu atom in our tests against measurement. So it makes the real CuCl, CuBr and CuI unstable, and halides with less Cu too stable.", "r²SCAN+rVV10 puts Cu's and Ag's filled d levels too high, so such a compound's gap is typically 0.6 to 1.1 eV too narrow, and can close."], "caution": "Some of these results are doubtful; see the notes after them.", "structure": {"cell": {"a": 6.924, "b": 17.883, "c": 6.531, "beta": 122.28}, "sites": [["Cu", "4e", 0.217, 0.2346, 0.1232], ["C", "4e", 0.0318, 0.6008, 0.633], ["C", "4e", 0.1014, 0.6459, 0.0533], ["C", "4e", 0.1684, 0.5567, 0.8327], ["C", "4e", 0.2113, 0.5799, 0.0571], ["C", "4e", 0.3596, 0.5395, 0.2829], ["C", "4e", 0.4016, 0.037, 0.7801], ["C", "4e", 0.4615, 0.5761, 0.5073], ["N", "4e", 0.0676, 0.1641, 0.8595], ["N", "4e", -0.035, 0.6854, 0.8546], ["H", "4e", -0.0009, 0.5869, 0.4556], ["H", "4e", 0.1194, 0.6689, 0.2163], ["H", "4e", 0.2481, -0.0073, 0.3138], ["H", "4e", 0.3245, 0.0678, 0.6113], ["H", "4e", 0.441, 0.6359, 0.5183], ["Cl", "4e", 0.4539, 0.2006, 0.5195]], "relaxed_in": "r²SCAN+rVV10", "before_relaxation": {"source": "a measured one from the Crystallography Open Database", "space_group": "P2_1/c", "cell": {"a": 7.07, "b": 17.287, "c": 6.605, "beta": 115.2}, "sites": [["Cu", "4e", 0.1685, 0.2283, 0.0673], ["C", "4e", 0.0841, 0.592, 0.6872], ["C", "4e", 0.1505, 0.6486, 0.0833], ["C", "4e", 0.2049, 0.5478, 0.8737], ["C", "4e", 0.2459, 0.5768, 0.0845], ["C", "4e", 0.3763, 0.5378, 0.2977], ["C", "4e", 0.3907, 0.0433, 0.8076], ["C", "4e", 0.4882, 0.5805, 0.4929], ["N", "4e", 0.0013, 0.1601, 0.8033], ["N", "4e", 0.0301, 0.6875, 0.9009], ["H", "4e", 0.061, 0.5727, 0.5455], ["H", "4e", 0.174, 0.6704, 0.2224], ["H", "4e", 0.2576, 0.0006, 0.3575], ["H", "4e", 0.3174, 0.0727, 0.6777], ["H", "4e", 0.481, 0.6348, 0.4886], ["Cl", "4e", 0.3654, 0.1909, 0.4254]]}}, "values": {"formation_energy_eV_per_atom": -0.011, "energy_above_hull_meV_per_atom": 289, "cohesive_energy_eV_per_atom": 5.05, "band_gap_eV": 0.84, "gap_is_direct": false, "least_direct_gap_eV": 0.88, "density_g_per_cm3": 2.1, "volume_Å3_per_atom": 10.68, "magnetic_order": "none", "covalent_groups_of_non_metals_per_formula_unit": {"C14H10N4": 1}, "dimensions_of_bonding": 2, "is_polar": false, "nearest_neighbours_Å": {"C–H": 1.08, "C–N": 1.33, "C–C": 1.38, "Cu–N": 1.93, "Cu–Cl": 2.29}, "neighbours": {"Cu": "2 N at 1.93 and 1.96 Å (119° apart) and 2 Cl at 2.29 and 2.38 Å [CuN₂Cl₂ tetrahedron, angles 101 to 124°]", "C1 and C2": "1 H at 1.08 Å, 1 N at 1.33 to 1.34 Å and 1 C at 1.38 to 1.40 Å (N–C–C 124°)", "C3, C6 and C7": "1 H at 1.08 to 1.09 Å and 2 C at 1.38 to 1.40 Å (C–C–C 118 to 121°)", "C4 and C5": "3 C at 1.39 to 1.46 Å", "N1 and N2": "1 C at 1.33 to 1.34 Å, 1 N at 1.35 Å (C–N–N 118 to 120°) and 1 Cu at 1.93 to 1.96 Å", "H1, H2, H3, H4 and H5": "1 C at 1.08 to 1.09 Å", "Cl": "2 Cu at 2.29 and 2.38 Å (90° apart)"}, "shortest_distances_of_other_pairs_Å": {"Cu–Cu": 3.31}, "lowest_mixture_of_other_formulas": [{"formula": "C", "share_of_atoms": 0.406}, {"formula": "NH4Cl", "space_group": "P-43m", "share_of_atoms": 0.375, "formation_energy_eV_per_atom": -0.706, "structure_is_from": "the Materials Project"}, {"formula": "C3H6N6", "space_group": "P2_1/c", "share_of_atoms": 0.156, "formation_energy_eV_per_atom": -0.23}, {"formula": "Cu", "share_of_atoms": 0.062}], "energy_above_that_mixture_meV_per_atom": 289}, "measured": ["Measured at 213 K: a = 7.070 Å, b = 17.287 Å, c = 6.605 Å and β = 115.20° (Degtyarenko and Domasevitch, Acta Crystallographica C, 2014; COD 2019394). The relaxed volume is 6.4% smaller. In the measured cell, the relaxed fractional coordinates put the farthest atom 0.69 Å from its measured place. One Cu atom's 2 nearest N in the measured crystal lie at a mean of 2.06 Å, and in the relaxed one the same atoms lie at a mean of 1.95 Å. Either the calculation or the measurement may be at fault, since published coordinates are often much less sure than the cell."], "notes_on_the_results": {"notes": ["DFT reaches this structure both by itself and after a learned potential has taken the relaxation's first steps. No distortion of lower symmetry was looked for, except any that an order of spins or orbitals brings, so the crystal may be unstable against one.", "The crystal's relaxation moved far from the starting structure.", "Its volume ends 6% smaller than in the measured structure from which it began. The calculation leaves out thermal and zero-point expansion.", "Through its 2 N and 2 Cl, Cu shares corners with 2 Cu (Cu–Cl–Cu 90°). That count leaves out C.", "The strongest bonds, judged by their lengths, form layers, and the shortest contact between those is H–H at 2.38 Å. Between atoms other than H it is C–N at 3.29 Å.", "No moments survive from a start with parallel spins.", "The band gap is indirect, from the zone-boundary point k = (0.5, 0, 0) to a point near k = (0.52, 0, −0.47). The least direct gap lies at a point near k = (0.51, 0.01, −0.43). Here k is in the reciprocal axes of the conventional cell."]}, "run_times": {"relaxation_and_ground_state": ["The learned potential PET-MAD, first guess at the structure, which DFT may not use (64 atoms): 16 s on 4 vCPUs (Intel Xeon).", "r²SCAN+rVV10 single point, 4 runs (64 atoms): from 18 s (12 k-points, spin-polarised) to 28 s (80 k-points) on 16 vCPUs (AMD EPYC), summing to 96 s.", "r²SCAN+rVV10 relaxation, 5 runs (64 atoms): from 22 s (30 k-points, 2 steps) to 92 s (30 k-points, 16 steps) on 16 vCPUs (AMD EPYC), summing to 3.5 min.", "r²SCAN+rVV10 single point with band energies, 4 runs (64 atoms, 48 k-points): from 23 s (bands at 21 k-points) to 47 s (bands at 47 k-points) on 16 vCPUs (AMD EPYC), summing to 2.5 min.", "Together these used 2.1 vCPU-hours."]}}